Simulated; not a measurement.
{"formula": "Gd2Te4SO14", "space_group": "P-1", "property": "electric field gradients and quadrupole couplings", "method": {"name": "r²SCAN", "program": "dft", "known_error": "In our tests on 74 crystals, none a known magnet or with a U, 83 quadrupole couplings lay typically 10% from the measured ones, but small ones can be far off, and in four salts with nearly degenerate d orbitals Fe's Mössbauer splittings were mostly 1.6 to 3 times too large."}, "notes": ["The gradients are for atoms at rest. Vzz is the tensor's principal value of largest size. A coupling is the size of eQVzz/h, for the isotope's tabulated quadrupole moment Q (Stone, IAEA, INDC(NDS)-0833, 2021). A site's number counts its element's sites in the structure's order.", "Spin–orbit coupling is left out, which can move the gradients at and beside Gd and Te. In our tests it moved some heavy elements' by next to nothing, and Bi's in Bi₂Se₃ by over half.", "The gradient at Gd1 and Gd2 is less sure than the known error says: in our tests on three metals, Gd's was 0.4 to 1.6 times the measured one.", "The gradients are those of the magnetic state, whose order, uneven filling of the orbitals or slight distortion can give a site a gradient or an asymmetry that the structure's symmetry forbids. Where it makes a site's atoms differ, the largest is given. An NQR line leaves out the hyperfine field of that order, which would split it.", "The remaining notes are on the crystal's structure and ground state.", "The gap in r²SCAN is typically 20 to 30% too narrow, by our tests.", "r²SCAN can choose the wrong magnetic order, or give one to a crystal that really has none."], "caution": "The crystal's structure or ground state is in some doubt; see the notes after the results.", "structure": {"cell": {"a": 6.893, "b": 9.419, "c": 10.004, "alpha": 90.07, "beta": 72.78, "gamma": 88.22}, "sites": [["Gd", "2i", 0.1324, 0.197, 0.4189], ["Gd", "2i", 0.2594, 0.9761, 0.7198], ["Te", "2i", 0.1261, 0.2523, 0.0432], ["Te", "2i", 0.2599, 0.8933, 0.2153], ["Te", "2i", 0.4281, 0.6371, 0.8592], ["Te", "2i", 0.4432, 0.6951, 0.458], ["S", "2i", 0.0213, 0.4541, 0.7169], ["O", "2i", 0.0193, 0.9222, 0.3661], ["O", "2i", 0.0344, 0.3823, 0.5832], ["O", "2i", 0.0828, 0.1221, 0.1921], ["O", "2i", 0.0879, 0.4057, 0.2794], ["O", "2i", 0.09, 0.6293, 0.1621], ["O", "2i", 0.1822, 0.1157, 0.9045], ["O", "2i", 0.2197, 0.8051, 0.5629], ["O", "2i", 0.2304, 0.4791, 0.7228], ["O", "2i", 0.2254, 0.7804, 0.8864], ["O", "2i", 0.3671, 0.1631, 0.5599], ["O", "2i", 0.3895, 0.7317, 0.2813], ["O", "2i", 0.3987, 0.0238, 0.2913], ["O", "2i", 0.4207, 0.2543, 0.0451], ["O", "2i", 0.4453, 0.3137, 0.3258]], "relaxed_in": "r²SCAN", "starting_structure": "a measured one from the Crystallography Open Database"}, "values": {"sites": {"Gd1": {"Vzz_1e21_V_per_m2": 11.7, "asymmetry": 0.57, "isotope": "155Gd", "quadrupole_coupling_size_MHz": 360, "highest_NQR_line_MHz": 190}, "Gd2": {"Vzz_1e21_V_per_m2": -13.9, "asymmetry": 0.45, "isotope": "155Gd", "quadrupole_coupling_size_MHz": 428, "highest_NQR_line_MHz": 221}, "Te1": {"Vzz_1e21_V_per_m2": -54.0, "asymmetry": 0.57}, "Te2": {"Vzz_1e21_V_per_m2": -52.0, "asymmetry": 0.4}, "Te3": {"Vzz_1e21_V_per_m2": -49.2, "asymmetry": 0.28}, "Te4": {"Vzz_1e21_V_per_m2": -52.4, "asymmetry": 0.41}, "S": {"Vzz_1e21_V_per_m2": -1.39, "asymmetry": 0.64, "isotope": "33S", "quadrupole_coupling_size_MHz": 2.33, "highest_NQR_line_MHz": 1.24}, "O1": {"Vzz_1e21_V_per_m2": 11.3, "asymmetry": 0.03, "Vzz_axis": "towards a neighbouring Te", "isotope": "17O", "quadrupole_coupling_size_MHz": 7.0, "highest_NQR_line_MHz": 2.1}, "O2": {"Vzz_1e21_V_per_m2": 14.0, "asymmetry": 0.07, "Vzz_axis": "towards a neighbouring S", "isotope": "17O", "quadrupole_coupling_size_MHz": 8.65, "highest_NQR_line_MHz": 2.59}, "O3": {"Vzz_1e21_V_per_m2": 11.0, "asymmetry": 0.11, "Vzz_axis": "towards a neighbouring Te", "isotope": "17O", "quadrupole_coupling_size_MHz": 6.79, "highest_NQR_line_MHz": 2.03}, "O4": {"Vzz_1e21_V_per_m2": 13.8, "asymmetry": 0.15, "Vzz_axis": "towards a neighbouring S", "isotope": "17O", "quadrupole_coupling_size_MHz": 8.53, "highest_NQR_line_MHz": 2.55}, "O5": {"Vzz_1e21_V_per_m2": 13.2, "asymmetry": 0.15, "Vzz_axis": "towards a neighbouring S", "isotope": "17O", "quadrupole_coupling_size_MHz": 8.17, "highest_NQR_line_MHz": 2.44}, "O6": {"Vzz_1e21_V_per_m2": 10.5, "asymmetry": 0.23, "Vzz_axis": "towards a neighbouring Te", "isotope": "17O", "quadrupole_coupling_size_MHz": 6.52, "highest_NQR_line_MHz": 1.94}, "O7": {"Vzz_1e21_V_per_m2": 10.4, "asymmetry": 0.3, "Vzz_axis": "towards a neighbouring Te", "isotope": "17O", "quadrupole_coupling_size_MHz": 6.45, "highest_NQR_line_MHz": 1.9}, "O8": {"Vzz_1e21_V_per_m2": 13.3, "asymmetry": 0.19, "Vzz_axis": "towards a neighbouring S", "isotope": "17O", "quadrupole_coupling_size_MHz": 8.25, "highest_NQR_line_MHz": 2.46}, "O9": {"Vzz_1e21_V_per_m2": 11.0, "asymmetry": 0.47, "Vzz_axis": "towards a neighbouring Te", "isotope": "17O", "quadrupole_coupling_size_MHz": 6.83, "highest_NQR_line_MHz": 1.97}, "O10": {"Vzz_1e21_V_per_m2": 11.5, "asymmetry": 0.12, "Vzz_axis": "towards a neighbouring Te", "isotope": "17O", "quadrupole_coupling_size_MHz": 7.1, "highest_NQR_line_MHz": 2.12}, "O11": {"Vzz_1e21_V_per_m2": 12.8, "asymmetry": 0.39, "Vzz_axis": "at 26° to its shortest bond (to Te)", "isotope": "17O", "quadrupole_coupling_size_MHz": 7.93, "highest_NQR_line_MHz": 2.31}, "O12": {"Vzz_1e21_V_per_m2": 10.4, "asymmetry": 0.37, "Vzz_axis": "towards a neighbouring Te", "isotope": "17O", "quadrupole_coupling_size_MHz": 6.45, "highest_NQR_line_MHz": 1.88}, "O13": {"Vzz_1e21_V_per_m2": 12.1, "asymmetry": 0.57, "Vzz_axis": "at 16° to its shortest bond (to Te)", "isotope": "17O", "quadrupole_coupling_size_MHz": 7.46, "highest_NQR_line_MHz": 2.12}, "O14": {"Vzz_1e21_V_per_m2": 11.9, "asymmetry": 0.31, "Vzz_axis": "towards a neighbouring Te", "isotope": "17O", "quadrupole_coupling_size_MHz": 7.37, "highest_NQR_line_MHz": 2.17}}}, "ground_state": {"method": "r²SCAN", "program": "dft", "energy_above_hull_meV_per_atom": 0, "magnetic_order": "ferrimagnetic", "kind_of_order_is_decided_in_this_method": false}, "notes_on_the_results": {"notes": ["By Löwdin's projections, O2's p orbital along the axis of Vzz holds 1.44 electrons, and the two across it 1.79 each on average; O4's p orbital along the axis of Vzz holds 1.45 electrons, and the two across it 1.79 each on average; O8's p orbital along the axis of Vzz holds 1.46 electrons, and the two across it 1.79 each on average. These counts move charge from anions to cations, so they compare only between sites with like neighbours, and to about 0.03 electron. In our tests such counts followed large changes of a gradient, but not always those of about 10%.", "The remaining notes are on the crystal's structure and ground state.", "The magnetic order is undecided, since the lowest states are too close to rank with confidence. Its opposed Gd moments are equal, as in an antiferromagnet, and it counts as ferrimagnetic only because no symmetry relates their sites."]}, "run_times": {"this_property": ["r²SCAN single point with electric field gradients (42 atoms, 72 k-points, spin-polarised): 2.8 min on 16 vCPUs (AMD EPYC).", "r²SCAN single point (42 atoms, 72 k-points, spin-polarised): 2.8 min on 16 vCPUs (AMD EPYC).", "Together these used 90 vCPU-minutes."]}}